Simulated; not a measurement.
{"formula": "YPd3", "space_group": "I4/mmm", "property": "relaxed structure and formation energy", "method": {"name": "r²SCAN", "program": "dft", "known_error": "On alloys and other crystals with few anions or none in our tests, it missed measured formation enthalpies by 0.05 eV per atom and volumes by 1.5% on average. Its competing phases and elements may have used any of our builds. Put on one zero, their energies agreed within 0.13 meV per atom in nine of ten, but about one magnetic run in fifty ended in another state."}, "notes": ["A learned potential took the relaxation's first steps, and DFT finished it. No distortion of lower symmetry was looked for, except any that an order of spins or orbitals brings, so the crystal may be unstable against one.", "The hull is built from a list of measured and predicted phases of these elements, in the same method. Most of those were relaxed by a learned potential and then loosely by DFT, which in a few left the potential's cell as it was.", "In our tests the cohesive energies of 22 transition metals missed by 0.4 eV per atom on average, and a compound carries its elements' errors in proportion.", "The states at the Fermi level are averaged over about 0.1 eV.", "A label such as Pd1 counts that element's sites, in the structure's order.", "The formation energy is relative to hcp Y (ferromagnetic in r²SCAN, unlike the real metal; the moments lower that metal by about 40 meV per Y atom) and fcc Pd (ferromagnetic in r²SCAN, unlike the real metal; the moments lower that metal by about 10 meV per Pd atom)."], "values": {"formation_energy_eV_per_atom": -0.838, "energy_above_hull_meV_per_atom": 44, "cohesive_energy_eV_per_atom": 4.94, "band_gap_eV": 0.0, "states_at_fermi_level_per_eV_per_atom": 0.43, "unenhanced_sommerfeld_coefficient_mJ_per_K2_per_mol_of_atoms": 1.02, "density_g_per_cm3": 9.82, "volume_Å3_per_atom": 17.26, "magnetic_order": "none", "dimensions_of_bonding": 3, "is_polar": false, "nearest_neighbours_Å": {"Pd–Pd": 2.89, "Y–Pd": 2.89}, "neighbours": {"Y": "12 Pd (4 at 2.89, 4 at 2.90 and 4 at 2.92 Å) [cuboctahedron]", "Pd1": "8 Pd (4 at 2.89 and 4 at 2.92 Å) and 4 Y at 2.90 Å [cuboctahedron]", "Pd2": "4 Y at 2.89 Å and 8 Pd (4 at 2.90 and 4 at 2.92 Å) [cuboctahedron]", "Pd3": "8 Pd (4 at 2.89 and 4 at 2.90 Å) and 4 Y at 2.92 Å [cuboctahedron]"}, "lowest_mixture_of_other_formulas": [{"formula": "Y3Pd7", "space_group": "C2/m", "share_of_atoms": 0.5, "formation_energy_eV_per_atom": -0.875, "structure_is_from": "Alexandria"}, {"formula": "YPd4", "space_group": "Imma", "share_of_atoms": 0.5, "formation_energy_eV_per_atom": -0.674, "structure_is_from": "Alexandria"}], "energy_above_that_mixture_meV_per_atom": -64}, "measured": ["Measured on YPd3 (Pm-3m): Sommerfeld coefficient 0.87 mJ/(K²·mol of atoms) (polycrystal, low-temperature specific heat).", "Measured on YPd3 (Pm-3m): Sommerfeld coefficient 0.875 mJ/(K²·mol of atoms).", "Measured on YPd3 (Pm-3m): band gap 0 eV (a metal, no gap).", "Measured on YPd3 (Pm-3m): formation enthalpy -316 kJ/mol, or -0.819 eV per atom (give or take 0.067, by direct synthesis calorimetry).", "Measured on YPd3 (Pm-3m): formation enthalpy -316 kJ/mol (give or take 0.067, by direct synthesis calorimetry).", "Measured on YPd3 (Pm-3m): formation enthalpy -316 kJ/mol (direct synthesis calorimetry).", "Measured on YPd3 (Pm-3m): volume 16.74 Å³/atom (diffraction).", "Measured on YPd3 (Pm-3m): volume 16.83 Å³/atom (diffraction).", "Measured on YPd3 (Pm-3m): volume 16.89 Å³/atom (diffraction)."], "structure": {"cell": {"a": 4.126, "c": 16.221}, "sites": [["Y", "4e", 0, 0, 0.1253], ["Pd", "4c", 0, 0.5, 0], ["Pd", "4d", 0, 0.5, 0.25], ["Pd", "4e", 0, 0, 0.3755]], "relaxed_in": "r²SCAN", "before_relaxation": {"source": "a calculated one from the Alexandria database", "space_group": "I4/mmm", "cell": {"a": 4.186, "c": 16.21}, "sites": [["Y", "4e", 0, 0, 0.125], ["Pd", "4c", 0, 0.5, 0], ["Pd", "4d", 0, 0.5, 0.25], ["Pd", "4e", 0, 0, 0.3742]]}}, "notes_on_the_results": {"notes": ["The crystal lies 44 meV per atom above another structure of this formula, a measured one (COD 1522384) in space group Pm-3m. That structure has a formation energy of −0.883 eV per atom and 17.2 Å³ per atom, and is listed with 4 atoms in its primitive cell. On its own mesh of k-points, that structure's gap is zero in r²SCAN.", "No lower state came from starting with parallel spins."]}, "run_times": {"relaxation_and_ground_state": ["The learned potential PET-MAD, first guess at the structure, which DFT may not use (8 atoms): 10 s on 4 vCPUs (AMD EPYC).", "r²SCAN single point, 5 runs (8 atoms): from 9 s (243 k-points, light settings) to 21 s (675 k-points) on 4 vCPUs (Intel Xeon), summing to 72 s.", "r²SCAN relaxation (8 atoms, 400 k-points, 6 steps): 11 s on 16 vCPUs (Intel Xeon).", "r²SCAN single point with band energies (8 atoms, 400 k-points, bands at 157 k-points): 31 s on 4 vCPUs (Intel Xeon).", "Together these used 10 vCPU-minutes."]}}